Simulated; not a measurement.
{"formula": "ScIrF6", "space_group": "R-3", "property": "refractive index and optical absorption", "method": {"name": "r²SCAN by independent particles, moved to HSE06's gap, without excitons, local fields, phonons or spin–orbit coupling", "program": "dft", "known_error": "In our tests on 54 crystals with direct gaps over 1.2 eV, it missed the refractive index measured below the gap by 3% on average, while Abbe numbers were about a quarter too high, and absorption near the edge was often only half the measured."}, "notes": ["If p, d or f levels of Ir form a band edge, spin–orbit coupling mixes them, which can brighten a weak or forbidden transition, though not one that parity forbids.", "If this gap lies between the filled and the empty d levels of Ir, excitations within that shell can absorb light far below it.", "The onsets share the error of HSE06's gap. We have no test on such crystals, and in our tests on nine compounds of Pd, Pt or Ir without moments, none an oxide, fluoride or chloride, HSE06 missed the measured gap by 0.3 eV on average, either way.", "Coordinates of k are in the reciprocal axes of the conventional cell.", "The remaining notes are on the crystal's structure and ground state.", "In our tests on compounds of Rh, Ir, Pd, Pt or Au with oxygen or a halogen, the gap in r²SCAN was typically 30 to 50% narrower than HSE06's, which may itself be too wide.", "With spin–orbit coupling a gap in r²SCAN is usually too narrow, so it needn't be nearer the real one than the gap without."], "caution": "Some of these results are doubtful; see the notes after them.", "values": {"refractive_index_at_long_wavelengths": 1.63, "electronic_permittivity": 2.65, "refractive_index_at_589_nm": 1.65, "refractive_index_at_589_nm_by_polarisation": {"across c": 1.64, "along c": 1.66}, "birefringence_at_long_wavelengths": 0.022, "birefringence_at_589_nm": 0.025, "abbe_number": 45, "onset_of_direct_absorption_at_1_per_μm_eV": 4.35, "onset_above_band_gap_eV": 0.11, "onset_of_direct_absorption_at_10_per_μm_eV": 5.72, "direct_absorption_at_589_nm_per_μm": 0, "efficiency_of_an_ideal_solar_cell_0.5_μm_thick_by_direct_absorption_percent": 0.0}, "structure": {"cell": {"a": 5.144, "c": 14.101}, "sites": [["Sc", "3a", 0, 0, 0], ["Ir", "3b", 0, 0, 0.5], ["F", "18f", 0.0029, 0.3694, 0.2502]], "relaxed_in": "r²SCAN", "starting_structure": "a calculated one from the Alexandria database"}, "ground_state": {"method": "r²SCAN", "program": "dft", "energy_above_hull_meV_per_atom": 20, "magnetic_order": "none"}, "notes_on_the_results": {"notes": ["Every transition is moved up by 1.65 eV, which makes the least direct gap 4.30 eV, as in HSE06. The band gap in HSE06 is 4.24 eV, and without phonons nothing is absorbed between the two.", "The transition across r²SCAN's least direct gap, at the zone-boundary point k = (0, 0.5, 1), is forbidden or nearly so: its Kane energy 2|p|²/m is under 0.01 eV. No transition at that point up to 3.0 eV higher has a mean Kane energy of 1 eV.", "The polarisations' onsets lie close together: their spread, from where one reaches 1 per μm to where all do, is 0.07 eV.", "Up to 11 eV, the mean ε₂, smoothed, has peaks of 0.35 at 4.7 eV, 2.8 at 5.9 eV, 2.0 at 9.1 eV and 6.2 at 10.1 eV.", "Spin–orbit coupling, which is left out, narrows the least direct gap by 0.28 eV, and may move the onsets by as much."]}, "run_times": {"this_property": ["HSE06 single point with band energies (8 atoms, 98 k-points, bands at 3 k-points): 13 s on 16 vCPUs (AMD EPYC).", "r²SCAN single point with independent-particle optics, 2 runs (8 atoms, 196 k-points): 7 s (1 k-point for the optics, 24 empty bands) and 66 s (35 empty bands) on 4 vCPUs (AMD EPYC).", "Together these used 8.3 vCPU-minutes."]}}